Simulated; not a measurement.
{"formula": "ZrGeTe3Se", "space_group": "Cmc2_1", "property": "one free layer's structure and bands, and the energy to peel it off the crystal", "method": {"name": "r²SCAN+rVV10, with HSE06 for the gap that is marked so", "program": "dft", "known_error": "In our tests its exfoliation energies lay within the wide scatter of measurements for three crystals and 35% under the one measurement for a fourth, the gaps of 11 monolayers were on average a fifth narrower than tunnelling spectra give on a substrate (which itself narrows them), and the ionisation energies of three dichalcogenides were within 0.15 eV of the usual values on a substrate, so that with the narrow gaps their affinities came out 0.4 to 0.6 eV too large, while wide-gap BN's ionisation energy was 1.5 eV too small. Those tests were all without HSE06."}, "notes": ["The layer's other figures leave out spin–orbit coupling.", "The shortest contact between the crystal's layers is Te–Se.", "The layer was relaxed with about 14 Å of vacuum between its images, keeping its symmetry, and wasn't tested for distortions or unstable vibrations. Its cell is converged to about 0.3% by its stress, with any steps made between relaxations in fixed cells.", "The space group and the ground state are the bulk crystal's, as are the sizes of the errors in the later notes, though their warnings about the method hold for the layer too.", "The remaining notes are on the crystal's structure and ground state.", "Without spin–orbit coupling, a narrow gap in r²SCAN+rVV10 of a compound of Sb, Te, Hg or Tl can be too wide as well as too narrow."], "caution": "Some of these results are doubtful; see the notes after them.", "structure": {"free_layer": {"layer_group_in_its_standard_setting": "pm2_1n", "cell": {"a": 3.947, "b": 11.022, "gamma": 90.0}, "columns": ["element", "x", "y", "height_Å"], "atoms": [["Zr", 0.5, 0.5144, -1.544], ["Zr", 0.0, 0.0144, 1.544], ["Ge", 0.0, 0.2054, -0.389], ["Ge", 0.5, 0.7054, 0.389], ["Te", 0.0, 0.6987, -2.472], ["Te", 0.5, 0.2399, -2.159], ["Te", 0.5, 0.9351, -0.502], ["Te", 0.0, 0.4351, 0.502], ["Te", 0.0, 0.7399, 2.159], ["Te", 0.5, 0.1987, 2.472], ["Se", 0.0, 0.4844, -3.436], ["Se", 0.5, 0.9844, 3.436]], "relaxed_in": "r²SCAN+rVV10"}, "bulk_crystal": {"cell": {"a": 3.947, "b": 16.001, "c": 11.022}, "sites": [["Zr", "4a", 0, 0.1534, 0], ["Ge", "4a", 0, 0.2734, 0.1912], ["Te", "4a", 0, 0.1165, 0.7265], ["Te", "4a", 0, 0.2179, 0.4217], ["Te", "4a", 0, 0.4021, 0.6856], ["Se", "4a", 0, 0.4663, 0.4735]], "relaxed_in": "r²SCAN+rVV10", "starting_structure": "a calculated one from the Open Quantum Materials Database"}}, "values": {"exfoliation_energy_meV_per_Å2": 19.9, "exfoliation_energy_meV_per_atom": 72, "layer_band_gap_eV": 1.02, "layer_gap_is_direct": true, "layer_valence_top_at": "Γ", "layer_conduction_bottom_at": "Γ", "layer_band_gap_hse06_eV": 1.33, "layer_band_gap_with_spin_orbit_eV": 0.86, "layer_ionisation_energy_eV": 5.18, "layer_electron_affinity_eV": 4.16, "layer_magnetic_order": "none", "layer_thickness_between_outermost_nuclei_Å": 6.87, "layer_strain_when_freed_percent": 0.0, "layer_spacing_in_the_crystal_Å": 8.0, "shortest_contact_between_layers_Å": 3.81}, "ground_state": {"method": "r²SCAN+rVV10", "program": "dft", "energy_above_hull_meV_per_atom": 37, "magnetic_order": "none"}, "notes_on_the_results": {"notes": ["Where the edges lie is less sure than the gap, since other valleys may come close.", "In HSE06, by the DFT code, at the same positions and without spin–orbit coupling, the layer's gap is 1.33 eV, direct or nearly so. The crystal's gap in HSE06 is 0.92 eV.", "In the DFT code's r²SCAN+rVV10, the layer's gap is 0.86 eV with spin–orbit coupling and 1.02 eV without."]}, "run_times": {"this_property": ["r²SCAN+rVV10 single point, 7 runs (12 atoms): from 21 s (8 k-points, cell with vacuum) to 40 s (120 k-points) on 4 vCPUs (AMD EPYC), summing to 3.8 min.", "r²SCAN+rVV10 single point, 2 runs (12 atoms, 120 k-points): 16 to 21 s each on 16 vCPUs (AMD EPYC).", "r²SCAN+rVV10 relaxation in a fixed cell, 3 runs (12 atoms, 24 k-points, cell with vacuum): from 16 s (5 steps) to 20 s (6 steps) on 16 vCPUs (AMD EPYC), summing to 54 s.", "r²SCAN+rVV10 single point with band energies, 2 runs (12 atoms, bands at 32 k-points, cell with vacuum): 24 s (10 k-points) and 25 s (12 k-points) on 16 vCPUs (AMD EPYC).", "r²SCAN+rVV10 single point with band energies, 2 runs (12 atoms, bands at 8 k-points, cell with vacuum): 36 s (12 k-points) and 37 s (10 k-points) on 4 vCPUs (AMD EPYC).", "HSE06 single point with band energies (12 atoms, 10 k-points, bands at 2 k-points, cell with vacuum): 29 s on 32 vCPUs (AMD EPYC).", "HSE06 single point with band energies (12 atoms, 81 k-points, bands at 3 k-points): 51 s on 16 vCPUs (AMD EPYC).", "r²SCAN+rVV10+SOC single point with band energies, 2 runs (12 atoms, 8 k-points, cell with vacuum): 35 s (with a search for the band edges over many further k-points) and 45 s (bands at 13 k-points) on 16 vCPUs (AMD EPYC).", "Together these used 1.8 vCPU-hours."]}}